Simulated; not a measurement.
{"formula": "Ta4Ga2N", "space_group": "Pbam", "property": "relaxed structure and formation energy", "method": {"name": "r²SCAN", "program": "dft", "known_error": "On alloys and other crystals with few anions or none in our tests, it missed measured formation enthalpies by 0.05 eV per atom and volumes by 1.5% on average. Its competing phases and elements may have used one too. Put on one zero, their energies agreed within 0.13 meV per atom in nine of ten, but about one magnetic run in fifty ended in another state."}, "notes": ["A learned potential took the relaxation's first steps, and DFT finished it. No distortion of lower symmetry was looked for, except any that an order of spins or orbitals brings, so the crystal may be unstable against one.", "The values with spin–orbit coupling rest on a further run, with no atom moved. All the others leave it out.", "The hull is built from a list of measured and predicted phases of these elements, in the same method. Most of those were relaxed by a learned potential and then loosely by DFT, which in a few left the potential's cell as it was.", "In our tests the cohesive energies of 22 transition metals missed by 0.4 eV per atom on average, and a compound carries its elements' errors in proportion.", "The states at the Fermi level are averaged over about 0.1 eV.", "A label such as Ta1 counts that element's sites, in the structure's order.", "The formation energy is relative to bcc Ta, α-Ga and N₂ molecules.", "Our list of phases has no other structure of this formula, so none was compared."], "structure": {"cell": {"a": 7.206, "b": 9.857, "c": 3.04}, "sites": [["Ta", "4g", 0.1818, 0.08, 0], ["Ta", "4h", 0.1389, 0.8024, 0.5], ["Ga", "4g", 0.0621, 0.3734, 0], ["N", "2b", 0, 0, 0.5]], "relaxed_in": "r²SCAN", "before_relaxation": {"source": "a calculated one from the Alexandria database", "space_group": "Pbam", "cell": {"a": 7.254, "b": 9.899, "c": 3.069}, "sites": [["Ta", "4g", 0.1807, 0.0801, 0], ["Ta", "4h", 0.1399, 0.8026, 0.5], ["Ga", "4g", 0.0613, 0.373, 0], ["N", "2b", 0, 0, 0.5]]}}, "values": {"formation_energy_eV_per_atom": -0.542, "energy_above_hull_meV_per_atom": 112, "cohesive_energy_eV_per_atom": 6.58, "band_gap_eV": 0.0, "states_at_fermi_level_per_eV_per_atom": 0.32, "unenhanced_sommerfeld_coefficient_mJ_per_K2_per_mol_of_atoms": 0.76, "density_g_per_cm3": 13.49, "volume_Å3_per_atom": 15.43, "magnetic_order": "none", "formation_energy_with_spin_orbit_eV_per_atom": -0.55, "band_gap_with_spin_orbit_eV": 0.0, "states_at_fermi_level_with_spin_orbit_per_eV_per_atom": 0.3, "dimensions_of_bonding": 3, "is_polar": false, "nearest_neighbours_Å": {"Ta–N": 2.16, "Ga–Ga": 2.65}, "neighbours": {"Ta1": "2 N at 2.16 Å (90° apart), 3 Ga (1 at 2.75, 1 at 2.78 and 1 at 3.02 Å) and 9 Ta at 2.96 to 3.14 Å", "Ta2": "1 N at 2.19 Å, 4 Ga (2 at 2.72 and 2 at 2.73 Å) and 8 Ta at 2.96 to 3.14 Å", "Ga": "3 Ga (1 at 2.65 and 2 at 3.04 Å) and 7 Ta at 2.72 to 3.02 Å", "N": "6 Ta (4 at 2.16 and 2 at 2.19 Å) [NTa₆ octahedron]"}, "lowest_mixture_of_other_formulas": [{"formula": "Ta10Ga6N", "space_group": "P-31m", "share_of_atoms": 0.809, "formation_energy_eV_per_atom": -0.487, "structure_is_by_analogy": true}, {"formula": "TaN", "space_group": "P-62m", "share_of_atoms": 0.191, "formation_energy_eV_per_atom": -1.359, "structure_is_from": "the Materials Project"}], "energy_above_that_mixture_meV_per_atom": 112}, "notes_on_the_results": {"notes": ["No lower state came from starting with parallel spins."]}, "run_times": {"relaxation_and_ground_state": ["The learned potential PET-MAD, first guess at the structure, which DFT may not use (14 atoms): 16 s on 4 vCPUs (AMD EPYC).", "r²SCAN single point, 4 runs (14 atoms): from 12 s (48 k-points, spin-polarised) to 20 s (144 k-points, spin-polarised, light settings) on 4 vCPUs (AMD EPYC), summing to 63 s.", "r²SCAN single point (14 atoms, 440 k-points): 13 s on 16 vCPUs (AMD EPYC).", "r²SCAN relaxation, 2 runs (14 atoms): 15 s (180 k-points, 6 steps) and 29 s (440 k-points, 5 steps) on 16 vCPUs (AMD EPYC).", "r²SCAN single point with band energies (14 atoms, 216 k-points, bands at 207 k-points): 16 s on 16 vCPUs (AMD EPYC).", "r²SCAN single point with density of states (14 atoms, 108 k-points, 864-point k-mesh for the density of states): 13 s on 16 vCPUs (AMD EPYC).", "r²SCAN+SOC single point with density of states (14 atoms, 108 k-points, 864-point k-mesh for the density of states): 53 s on 16 vCPUs (AMD EPYC).", "Together these used 42 vCPU-minutes."]}}